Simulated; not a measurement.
{"formula": "O", "space_group": "P4_2/mnm", "property": "orbital make-up of the electronic states", "method": {"name": "r²SCAN+rVV10, with Löwdin's projections of the states", "program": "our DFT code", "known_error": "In our tests on 61 crystals, our DFT code and VASP agreed within 0.05 eV on a centre and 1 point on a share nine times in ten, but another choice of orbitals often changes a share by 10 to 60% of itself, and typically moves a centre by 0.1 eV, or by 0.3 for an early metal's d and 0.7 for a metal's p."}, "notes": ["Our DFT code projects the states on free atoms' orbitals, made orthogonal by Löwdin's method, and our own script averages over energy, so counts and shares are approximate.", "A shell's centre is the mean energy of the middle 80% of its filled states, over all its element's atoms, and its marks are the means around their 10% and 90% points. Its count includes its share of the bonds, so a formally empty shell has one too.", "What a shell has below the lowest energy that is counted, as in the 2s bands of N, O and F, is left out, so its count can be short.", "Energies are from the valence-band top, and states are counted down to −12 eV. A shell may have gaps between its marks, so its centre is a mean and needn't be a level. Weight in a distant band can pull a mark far out, and the centre too.", "The shares of the highest filled and the lowest empty state are means over any states that are degenerate with them. Those within 0.3 eV can differ, since a flatter band nearby can outweigh that state.", "The rest of the states lies in shells that aren't named, such as most elements' outer s, or in no orbital, as between the atoms.", "The remaining notes are on the crystal's structure and ground state.", "Where the moments lie on non-metals, the gap in r²SCAN+rVV10 can be far narrower than a hybrid functional's.", "r²SCAN+rVV10 can choose the wrong magnetic order, or give one to a crystal that really has none."], "caution": "The crystal's structure or ground state is in some doubt; see the notes after the results.", "structure": {"cell": {"a": 4.602, "c": 2.813}, "sites": [["O", "4f", 0.0925, 0.0925, 0]], "relaxed_in": "r²SCAN+rVV10", "starting_structure": "a calculated one from the Materials Project"}, "values": {"filled_shells": {"O 2p": {"electrons_per_atom": 3.7, "centre_eV": -4.63, "lower_mark_eV": -7.3, "upper_mark_eV": -0.1}}, "shares_within_0.3_eV_of_the_valence_band_top_percent": {"O 2p": 100}, "shares_within_0.3_eV_of_the_conduction_band_bottom_percent": {"O 2p": 98, "the rest": 2}, "shares_of_the_highest_filled_state_percent": {"O 2p": 100}, "shares_of_the_lowest_empty_state_percent": {"O 2p": 98, "the rest": 2}}, "ground_state": {"method": "r²SCAN+rVV10", "program": "our DFT code", "energy_above_hull_meV_per_atom": 0, "magnetic_order": "antiferromagnetic"}, "notes_on_the_results": {"notes": ["The remaining notes are on the crystal's structure and ground state.", "The crystal's relaxation began in space group P4_12_12 with 8 atoms in the primitive cell, and ended within 0.03 Å of the higher symmetry of space group P4_2/mnm.", "In its magnetic order, a distortion shifts atoms by up to 0.08 Å, which is averaged out in the structure that is given."]}, "run_times": {"this_property": ["Our DFT code, r²SCAN+rVV10 single point with density of states (8 atoms, 180 k-points, 1,440-point k-mesh for the density of states, spin-polarised): 11 s on 16 vCPUs (Intel Xeon)."]}}